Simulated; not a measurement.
{"formula": "BAs", "crystal": "BAs", "space_group": "F-43m", "property": "how much a point defect lowers the lattice thermal conductivity", "of": {"defect": "Ti on B's site", "site": "4a (0, 0, 0)", "charge": -1, "unpaired_electrons": 2, "guest's_distance_from_that_site_in_r²SCAN_Å": 1.93, "masses_amu": {"Ti": 47.9, "B": 10.8}, "1e20_per_cm3_as_percent_of_the_atoms": 0.14}, "series": ["Defects on B's site in BAs, at a charge of −1, as scatterers of heat", "Ti on B's site in BAs, at each charge, as a scatterer of heat", "Ti on B's site in different crystals, at a charge of −1, as a scatterer of heat"], "method": {"programs": "VASP 6.6.1 for the forces, phono3py 4.13 for three-phonon scattering and the Boltzmann equation, FourPhonon 1.3 for four-phonon scattering, and our own scripts for the sum over the three lowest branches, isotope scattering (by Tamura's formula), relaxations, force constants and T-matrix", "steps": ["The defect's spin and starting structure were taken from a separate search of ours in VASP, among several structures. By that search's energies in r²SCAN, set against HSE06's band edges, this is its stable charge for Fermi levels from 1.33 to 1.83 eV above the valence-band top, in a gap of 1.83 eV.", "It was relaxed in r²SCAN in supercells of 64 and 216 sites, and from r²SCAN's structure in HSE06 and in PBEsol in 64, each at that method's own lattice constants, in a uniform background charge, with its spin held. Since one k-point can distort a defect in the small supercell, r²SCAN relaxed it there with 4 symmetric ones, and the force that one alone then leaves was taken out of the other two methods' relaxations. Its distances and stretching constants are given for the large supercell in r²SCAN, and for the small one in the other two. ", "In each of those, force constants were calculated for the guest and its first neighbours, and for any far-moved or spin-bearing atoms and their neighbours, by moves of ±0.02 Å, with symmetry used for equivalent atoms. In r²SCAN's small supercell that was done for the nearest 20 atoms, out to about the second neighbours, and every method takes the outer ones' part from there. HSE06 and PBEsol take the change from the small supercell to the large one from r²SCAN. Further out, to about 9 Å, the change in the force constants comes from the defect's strain and the pure crystal's third-order constants.", "Each phonon's rate of scattering is the T-matrix's, which holds to all orders for one defect in an endless crystal (after Mingo and others, 2010). It's averaged over the defect's orientations, multiplied by the concentration, and added to the phonon's other rates. A rate that is given for a frequency is a weighted mean over the phonons within about 12% of it, each scaled to it as the fourth power (or within about 20% and as the square, for the pure crystal's). So near a sharp resonance it can be far from the rate at that very frequency. Mass and bonds interfere, so their separate parts don't add up to the whole. A resonance here is a frequency at which one scattering channel's phase shift rises through an odd multiple of π/2, where that channel scatters as strongly as it can. It may be sharp or very broad, and is counted only if the shift goes on by at least 0.1π before it falls back. The shifts are found with the crystal's spectrum smoothed over about 0.2% of its highest frequency, so a resonance that needs a sharper feature of that spectrum, such as a flat band's edge, isn't counted. In 200 tests on coarser grids of frequencies and wavevectors, 96% gave the same result within 3%. In the others the lowest resonance moved by up to 60%, or was found on only one grid.", "The pure crystal was relaxed in each method, at 0 K and with no thermal expansion. HSE06's was relaxed in r²SCAN with the hybrid's change in the forces and stress added, as found in a supercell of 64 atoms.", "Its harmonic force constants come from moving each atom by ±0.02 Å, in r²SCAN in a supercell of 216 atoms. HSE06's and PBEsol's are those, plus the method's own difference from r²SCAN in 64 atoms. Each supercell has one k-point, away from Γ, and a cutoff of 420 eV. The dipoles' long-range part has VASP's Born charges in PBEsol, and the electronic permittivity in r²SCAN from our DFT code.", "Its third- and fourth-order constants were fitted to the forces in small, randomly shaken supercells, in r²SCAN and in PBEsol. HSE06 has no fit of its own. It takes r²SCAN's, with the third order multiplied by 1.04, the ratio of the two methods' cubic forces in one shaken supercell.", "The conductivity is the lattice's alone, with three-phonon, four-phonon and natural isotope scattering, and is a mean over directions unless one is named. Relaxation times were summed over a mesh of 29,791 wavevectors, except in the three lowest branches, which our own script summed over 6,000 distinct ones that crowd towards Γ. There the three- and four-phonon rates are interpolated, with the three-phonon ones near Γ calculated on meshes two and four times as fine. For longer waves than were calculated, both are taken to fall as the square of the frequency. What the full solution of the Boltzmann equation adds to the relaxation times' result was taken from a mesh of 9,261 wavevectors, and the tunnelling between branches was added."], "known_error": "This method missed our pass mark against measurements at 300 K. For 11 impurities that give few free carriers, r²SCAN's added thermal resistivity is typically off by a factor of 1.6, either way, where the mark was 1.5. The worst three are off by 2.5 to 3, and the conductivity itself typically by 22%. Of 21 pairs of their samples that differ clearly, 15 are in the right order. A twelfth impurity gave no result. It's much worse for dopants that give free carriers. For five in Si, 3C-SiC and GaN, the measured added resistivity is typically four times r²SCAN's, and can be far more, probably because the carriers' own scattering is left out. So these values aren't those of a crystal with that many free carriers. The change in the force constants is cut off beyond the nearest atoms, in every method alike. Against r²SCAN's own forces for a frozen sound wave, on ten dopants, that put the bonds' part of the scattering off by about 10% in the middle of the acoustic band, and by a typical factor of 1.5 (2.7 at worst) at the lowest frequencies tested, either way. Against published calculations of 12 defects, r²SCAN's added resistivity is within 40% for nine. For three shallow dopants it's about two to four times smaller than theirs, which we haven't explained."}, "results": {"r²SCAN": {"mean_conductivity_at_300_K_without_free_carriers_W_per_m_K": {"pure": 1450, "1e17 per cm³": 1370, "1e18 per cm³": 936, "1e19 per cm³": 288, "1e20 per cm³": 83.5, "1e21 per cm³": 31.4}, "defects_per_cm3_that_lower_it_by": {"a tenth": 1.9e+17, "half": 1.9e+18}, "with_1e20_defects_per_cm3": {"fall_at_300_K_percent": 94, "added_thermal_resistivity_at_300_K_m_K_per_kW": 11, "conductivity_at_300_K_with_part_of_the_scattering_W_per_m_K": {"the change of mass alone": 394, "the change of the bonds alone": 84.4}, "other_conductivities_W_per_m_K": {"at 200 K": {"pure": 2620, "with_defects": 121}, "at 400 K": {"pure": 882, "with_defects": 67.2}, "at 600 K": {"pure": 435, "with_defects": 52.0}, "with boundaries that limit free paths to 20 nm, at 300 K": {"pure": 24.7, "with_defects": 13.3}, "with boundaries that limit free paths to 100 nm, at 300 K": {"pure": 111, "with_defects": 25.0}, "with boundaries that limit free paths to 1000 nm, at 300 K": {"pure": 617, "with_defects": 40.3}}, "below_which_half_of_the_heat_is_carried_by_relaxation_times_at_300_K": {"frequency_THz": {"pure": 5.7}, "free_path_nm": {"pure": 870}}, "mean_scattering_rates_of_phonons_at_300_K_per_ns": {"1.5 THz": {"by_the_defects": 1.1, "by_their_mass_alone": 0.059, "by_their_bonds_alone": 1.0, "in_the_pure_crystal": 3.8}, "2 THz": {"by_the_defects": 4.7, "by_their_mass_alone": 0.21, "by_their_bonds_alone": 4.4, "in_the_pure_crystal": 7.9}, "3 THz": {"by_the_defects": 110, "by_their_mass_alone": 1.5, "by_their_bonds_alone": 110, "in_the_pure_crystal": 8.1}, "4 THz": {"by_the_defects": 110, "by_their_mass_alone": 9.8, "by_their_bonds_alone": 120, "in_the_pure_crystal": 4.7}, "6 THz": {"by_the_defects": 150, "by_their_mass_alone": 12, "by_their_bonds_alone": 150, "in_the_pure_crystal": 3.8}, "8 THz": {"by_the_defects": 120, "by_their_mass_alone": 4.6, "by_their_bonds_alone": 130, "in_the_pure_crystal": 9.2}}}, "lowest_resonance": {"frequency_THz": 3.3}, "the_guest's_neighbours": [{"to": "3 B", "distance_Å": 2.21, "stretching_constant_eV_per_Å2": 5.1}, {"to": "3 As", "distance_Å": 2.41, "stretching_constant_eV_per_Å2": 8.9}, {"to": "3 As", "distance_Å": 2.6, "stretching_constant_eV_per_Å2": 6.0}, {"to": "1 As", "distance_Å": 3.95, "stretching_constant_eV_per_Å2": 0.5}], "B's_neighbours_in_the_pure_crystal": [{"to": "4 As", "distance_Å": 2.07, "stretching_constant_eV_per_Å2": 8.2}], "principal_stiffnesses_against_moving_that_atom_alone_eV_per_Å2": {"Ti": [16.8, 20.5, 20.5], "B in the pure crystal": [16.8, 16.8, 16.8]}}, "HSE06": {"mean_conductivity_at_300_K_without_free_carriers_W_per_m_K": {"pure": 1620, "1e17 per cm³": 1520, "1e18 per cm³": 1020, "1e19 per cm³": 306, "1e20 per cm³": 89.2, "1e21 per cm³": 33.2}, "defects_per_cm3_that_lower_it_by": {"a tenth": 1.8e+17, "half": 1.8e+18}, "with_1e20_defects_per_cm3": {"fall_at_300_K_percent": 94, "added_thermal_resistivity_at_300_K_m_K_per_kW": 11, "conductivity_at_300_K_with_part_of_the_scattering_W_per_m_K": {"the change of mass alone": 421, "the change of the bonds alone": 90.8}, "other_conductivities_W_per_m_K": {"at 200 K": {"pure": 2810, "with_defects": 131}, "at 400 K": {"pure": 1010, "with_defects": 71.2}, "at 600 K": {"pure": 505, "with_defects": 55.1}, "with boundaries that limit free paths to 20 nm, at 300 K": {"pure": 25.3, "with_defects": 13.7}, "with boundaries that limit free paths to 100 nm, at 300 K": {"pure": 114, "with_defects": 25.9}, "with boundaries that limit free paths to 1000 nm, at 300 K": {"pure": 657, "with_defects": 42.4}}, "below_which_half_of_the_heat_is_carried_by_relaxation_times_at_300_K": {"frequency_THz": {"pure": 5.8}, "free_path_nm": {"pure": 960}}, "mean_scattering_rates_of_phonons_at_300_K_per_ns": {"1.5 THz": {"by_the_defects": 0.98, "by_their_mass_alone": 0.056, "by_their_bonds_alone": 0.91, "in_the_pure_crystal": 3.2}, "2 THz": {"by_the_defects": 4.1, "by_their_mass_alone": 0.2, "by_their_bonds_alone": 3.8, "in_the_pure_crystal": 6.8}, "3 THz": {"by_the_defects": 110, "by_their_mass_alone": 1.4, "by_their_bonds_alone": 85, "in_the_pure_crystal": 7.6}, "4 THz": {"by_the_defects": 120, "by_their_mass_alone": 9.2, "by_their_bonds_alone": 120, "in_the_pure_crystal": 4.7}, "6 THz": {"by_the_defects": 160, "by_their_mass_alone": 13, "by_their_bonds_alone": 150, "in_the_pure_crystal": 3.5}, "8 THz": {"by_the_defects": 130, "by_their_mass_alone": 4.7, "by_their_bonds_alone": 130, "in_the_pure_crystal": 8.4}}}, "lowest_resonance": {"frequency_THz": 3.2}, "the_guest's_neighbours": [{"to": "3 B", "distance_Å": 2.21, "stretching_constant_eV_per_Å2": 5.0}, {"to": "3 As", "distance_Å": 2.39, "stretching_constant_eV_per_Å2": 9.6}, {"to": "3 As", "distance_Å": 2.59, "stretching_constant_eV_per_Å2": 6.2}, {"to": "1 As", "distance_Å": 3.9, "stretching_constant_eV_per_Å2": 0.4}], "B's_neighbours_in_the_pure_crystal": [{"to": "4 As", "distance_Å": 2.06, "stretching_constant_eV_per_Å2": 8.9}], "principal_stiffnesses_against_moving_that_atom_alone_eV_per_Å2": {"Ti": [16.4, 20.4, 20.4], "B in the pure crystal": [17.8, 17.8, 17.8]}}, "PBEsol": {"mean_conductivity_at_300_K_without_free_carriers_W_per_m_K": {"pure": 1250, "1e17 per cm³": 1190, "1e18 per cm³": 856, "1e19 per cm³": 283, "1e20 per cm³": 84.7, "1e21 per cm³": 32.2}, "defects_per_cm3_that_lower_it_by": {"a tenth": 2.3e+17, "half": 2.3e+18}, "with_1e20_defects_per_cm3": {"fall_at_300_K_percent": 93, "added_thermal_resistivity_at_300_K_m_K_per_kW": 11, "conductivity_at_300_K_with_part_of_the_scattering_W_per_m_K": {"the change of mass alone": 386, "the change of the bonds alone": 85.8}, "other_conductivities_W_per_m_K": {"at 200 K": {"pure": 2250, "with_defects": 124}, "at 400 K": {"pure": 770, "with_defects": 67.6}, "at 600 K": {"pure": 382, "with_defects": 51.9}, "with boundaries that limit free paths to 20 nm, at 300 K": {"pure": 24.3, "with_defects": 13.2}, "with boundaries that limit free paths to 100 nm, at 300 K": {"pure": 108, "with_defects": 24.8}, "with boundaries that limit free paths to 1000 nm, at 300 K": {"pure": 569, "with_defects": 39.8}}, "below_which_half_of_the_heat_is_carried_by_relaxation_times_at_300_K": {"frequency_THz": {"pure": 5.4}, "free_path_nm": {"pure": 840}}, "mean_scattering_rates_of_phonons_at_300_K_per_ns": {"1.5 THz": {"by_the_defects": 1.2, "by_their_mass_alone": 0.066, "by_their_bonds_alone": 1.1, "in_the_pure_crystal": 3.5}, "2 THz": {"by_the_defects": 5.5, "by_their_mass_alone": 0.23, "by_their_bonds_alone": 5.1, "in_the_pure_crystal": 7.3}, "3 THz": {"by_the_defects": 170, "by_their_mass_alone": 1.8, "by_their_bonds_alone": 170, "in_the_pure_crystal": 6.9}, "4 THz": {"by_the_defects": 120, "by_their_mass_alone": 12, "by_their_bonds_alone": 120, "in_the_pure_crystal": 4.9}, "6 THz": {"by_the_defects": 160, "by_their_mass_alone": 9.6, "by_their_bonds_alone": 150, "in_the_pure_crystal": 4.0}, "8 THz": {"by_the_defects": 100, "by_their_mass_alone": 3.4, "by_their_bonds_alone": 100, "in_the_pure_crystal": 11}}}, "lowest_resonance": {"frequency_THz": 3.1}, "the_guest's_neighbours": [{"to": "3 B", "distance_Å": 2.17, "stretching_constant_eV_per_Å2": 6.2}, {"to": "3 As", "distance_Å": 2.41, "stretching_constant_eV_per_Å2": 8.8}, {"to": "3 As", "distance_Å": 2.57, "stretching_constant_eV_per_Å2": 6.2}, {"to": "1 As", "distance_Å": 3.96, "stretching_constant_eV_per_Å2": 0.6}], "B's_neighbours_in_the_pure_crystal": [{"to": "4 As", "distance_Å": 2.07, "stretching_constant_eV_per_Å2": 8.4}], "principal_stiffnesses_against_moving_that_atom_alone_eV_per_Å2": {"Ti": [19.0, 22.0, 22.0], "B in the pure crystal": [16.6, 16.6, 16.6]}}}, "agreement": "At 300 K, 1e20 of these defects per cm³ lower the mean conductivity by 94% in r²SCAN, 94% in HSE06 and 93% in PBEsol. So the methods agree closely on the added resistivity, whose largest value is 1.06 times the smallest. Beside that of the B that it replaces, the guest's mean stiffness is 14% higher in r²SCAN, 7% higher in HSE06 and 27% higher in PBEsol. In every method the change of the bonds alone scatters more than that of mass. The lowest resonance is at 3.3 THz in r²SCAN, 3.2 THz in HSE06 and 3.1 THz in PBEsol.", "structure": {"host": {"cell_in_Å": {"r²SCAN": {"a": 4.787}, "HSE06": {"a": 4.768}, "PBEsol": {"a": 4.778}}, "sites_in_r²SCAN": [["B", "4a", 0.0, 0.0, 0.0], ["As", "4c", 0.25, 0.25, 0.25]], "starting_structure": "a measured one from the Crystallography Open Database"}, "the_guest's_place_in_r²SCAN_as_fractions_of_the_cell": [0.767, 0.767, 0.766], "nearby_atoms_in_r²SCAN_in_Å_from_the_guest_with_x_along_a_and_y_in_the_plane_of_a_and_b": [["Ti", 0.0, 0.0, 0.0], ["B", -1.33, -1.33, 1.16], ["B", -1.33, 1.16, -1.33], ["B", 1.16, -1.33, -1.33], ["As", -0.07, 2.41, -0.06], ["As", 2.41, -0.07, -0.06], ["As", -0.06, -0.06, 2.42], ["As", -2.6, -0.07, -0.07], ["As", -0.07, -2.6, -0.07], ["As", -0.08, -0.08, -2.6]]}, "notes": {"on all the methods": ["These values are for this defect alone, spread at random, with no clusters or precipitates. The higher concentrations may be far more than the crystal can dissolve.", "A charged defect comes with free carriers or with other defects that balance its charge, and their own scattering is left out, as is any heat that carriers conduct. For a shallow dopant, the free carriers can scatter more than the dopant does.", "Scattering by the defect's spin, or by its hopping between equivalent distortions, is left out.", "In r²SCAN the guest has moved 1.9 Å off the site of the B that it replaces, so it isn't a plain substitution, and is more like an interstitial beside a vacancy.", "Spin–orbit coupling is left out.", "In r²SCAN, the added resistivity at 1e20 per cm³ changes by 6.3% without the finest mesh of wavevectors, by relaxation times, and by 1.1% if the second neighbours' own force constants come from the strain alone.", "In the small supercell, one k-point leaves a force of up to 0.23 eV/Å in r²SCAN on the structure that was relaxed with several. So the defect feels its periodic images strongly there, and the other methods' differences from r²SCAN are less sure.", "The pure crystal's own force constants and scattering rates were calculated once beforehand, in 80 core-hours, which the runs below leave out.", "VASP prints its BRMIX warning once in a charged cell's first, rough run, since that starts from neutral atoms' density. That one is harmless."], "on PBEsol": ["Its highest filled level lies only 0.37 eV below the lowest empty one of that spin. The force constants are sensitive to that gap, and phonons may also scatter by exciting the electrons, which is left out."]}, "run_times": ["r²SCAN relaxation in VASP, 3 runs (64 to 216 atoms): 480 to 1,522 s each on 32 vCPUs (AMD EPYC, Intel Xeon).", "r²SCAN relaxation in VASP (64 atoms): 82 s on 16 vCPUs (AMD EPYC).", "r²SCAN force constants in VASP (64 atoms): 1,672 s on 16 vCPUs (AMD EPYC).", "the change in the force constants, and the supercell's stability, 4 runs: 1 to 2 s each on 4 vCPUs (AMD EPYC, Intel Xeon).", "r²SCAN force constants in VASP, 4 runs (216 atoms): 1,211 to 1,566 s each on 32 vCPUs (AMD EPYC, Intel Xeon).", "the change in the force constants, matched between the supercells, 3 runs: 1 s each on 4 vCPUs (Intel Xeon).", "the T-matrix, and the Boltzmann equation in phono3py, 3 runs: 291 to 509 s each on 16 vCPUs (AMD EPYC, Intel Xeon).", "the scattering's phase shifts, for any resonances, 3 runs: 85 to 103 s each on 16 vCPUs (AMD EPYC, Intel Xeon).", "HSE06 relaxation in VASP (64 atoms): 1,126 s on 16 vCPUs (AMD EPYC).", "HSE06 single point, with the orbitals' phases, in VASP (64 atoms): 247 s on 16 vCPUs (AMD EPYC).", "HSE06 force constants in VASP, 2 runs (64 atoms): 2,036 to 2,098 s each on 16 vCPUs (AMD EPYC).", "PBEsol relaxation in VASP (64 atoms): 137 s on 16 vCPUs (AMD EPYC).", "PBEsol force constants in VASP (64 atoms): 482 s on 16 vCPUs (AMD EPYC)."]}